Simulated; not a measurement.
{"formula": "PbTe2", "space_group": "Pnnm", "property": "dielectric response", "method": {"name": "r²SCAN perturbation theory for the field, and r²SCAN+rVV10 finite displacements for the vibrations, at 0 K", "program": "dft", "known_error": "In our tests of r²SCAN on salts of Pb or Bi, without spin–orbit coupling, the electronic permittivity was typically 26% too low where it was over 10 (6 crystals)."}, "notes": ["The indices and the reflectance, at normal incidence, hold well below the gap and above the vibrations, and the polarisability is by Clausius and Mossotti's relation. A single permittivity is a mean over directions, and the single index and the reflectance follow from the mean electronic permittivity. The principal indices are listed lowest first, and the birefringence is their spread.", "Tensors have x along a and y in the plane of a and b, and a Born tensor is that of the atom at its site's listed position, with a row for each direction of the field.", "The listed frequencies are harmonic, at Γ and transverse, with each degenerate set given once. Stability away from Γ wasn't calculated.", "The remaining notes are on the crystal's structure and ground state.", "Without spin–orbit coupling, the gap in r²SCAN+rVV10 of a compound of Pb, Bi or Po can be far wider than the real one, as it is in PbTe and Bi₂Te₃.", "With spin–orbit coupling a gap in r²SCAN+rVV10 is usually too narrow, so it needn't be nearer the real one than the gap without."], "caution": "Some of these results are doubtful; see the notes after them.", "values": {"static_permittivity": null, "electronic_permittivity": 15.7, "ionic_permittivity": null, "refractive_index": 3.96, "principal_refractive_indices": [3.411, 3.771, 4.594], "birefringence": 1.183, "reflectance_below_the_gap": 0.356, "electronic_polarisability_Å3_per_formula_unit": 22.8, "static_permittivity_tensor": null, "electronic_permittivity_tensor": [[14.2, 0, 0], [0, 21.1, 0], [0, 0, 11.6]], "born_charges_e": [{"site": "Pb", "mean": 4.08, "tensor": [[3.5, -0.23, 0], [-0.44, 4.74, 0], [0, 0, 4.02]]}, {"site": "Te", "mean": -2.04, "tensor": [[-1.75, -1.7, 0], [-1.4, -2.37, 0], [0, 0, -2.01]]}], "infrared_active_frequencies_cm-1": [9, 27, 67, 70, 75, 81, 83], "permittivity_that_each_adds": null, "other_optical_frequencies_cm-1": [4, 58, 71, 72, 101, 101, 182, 184], "highest_polar_longitudinal_frequency_cm-1": 106}, "structure": {"cell": {"a": 6.124, "b": 7.969, "c": 4.711}, "sites": [["Pb", "2a", 0, 0, 0], ["Te", "4g", 0.1666, 0.3838, 0]], "relaxed_in": "r²SCAN+rVV10", "starting_structure": "a calculated one from the Alexandria database"}, "ground_state": {"method": "r²SCAN+rVV10", "program": "dft", "energy_above_hull_meV_per_atom": 108, "magnetic_order": "none"}, "notes_on_the_results": {"notes": ["The least direct gap is only 0.63 eV in r²SCAN+rVV10, whose gaps are usually too narrow, and spin–orbit coupling is left out, so the electronic permittivity and the figures that follow from it may be far off.", "The static permittivity is too unsure to count as a result. A polar vibration, at 9 cm⁻¹, is too near zero to tell whether the crystal would distort, since for such a vibration a real frequency under 20 cm⁻¹ can't be told from an imaginary one. As calculated, the static permittivity would be 66.5 along a, 39.7 along b and 22.5 along c, with a mean of 42.9. The polar vibrations' mean frequency, weighted by what each adds and taken over inverse squares, is only roughly 13 cm⁻¹.", "The lowest optical vibration's kinetic energy is 64% Te and 36% Pb, and the highest one's 100% Te.", "Spin–orbit coupling closes the gap in r²SCAN+rVV10, so these values, which leave it out, may be far off.", "The structure's symmetry forbids piezoelectricity.", "The remaining notes are on the crystal's structure and ground state.", "Another structure of this formula, one built by analogy with a form of PbSe₂, in space group I4/mcm, lies 58 meV per atom below the crystal."]}, "run_times": {"this_property": ["r²SCAN+rVV10 finite-difference Γ-point phonons with their ground state, 2 runs (6 atoms): 50 s (168 k-points) and 3.4 min (630 k-points) on 16 vCPUs (Intel Xeon).", "r²SCAN DFPT permittivity and Born charges with their ground state (6 atoms, 168 k-points, further k-points of its own for the field's response): 30 s on 16 vCPUs (AMD EPYC).", "Together these used 75 vCPU-minutes."]}}